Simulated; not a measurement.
{"formula": "NH4F·NH3", "space_group": "Pca2_1", "property": "spin–orbit splittings at the band edges", "method": {"name": "r²SCAN with spin–orbit coupling", "program": "dft", "known_error": "In our tests on 11 semiconductors with no atom heavier than tellurium, r²SCAN's split-off energies were typically 5% under the measured ones (in Carrier and Wei, arXiv:cond-mat/0403409), while its gaps are usually too narrow, and its spin splittings have had only one test against measurement (Sakano et al., arXiv:1205.3005)."}, "notes": ["The bands, and so the gap, were made self-consistent with spin–orbit coupling, with no atom moved.", "The remaining notes are on the crystal's structure and ground state.", "In a crystal of molecules, the gap in r²SCAN+rVV10 was typically 35 to 45% narrower than by G₀W₀ in our tests."], "structure": {"cell": {"a": 8.044, "b": 5.58, "c": 7.344}, "sites": [["N", "4a", 0.1654, 0.0554, 0], ["N", "4a", 0.1627, 0.4677, 0.381], ["H", "4a", 0.0612, 0.1011, 0.076], ["H", "4a", 0.0596, 0.4112, 0.3126], ["H", "4a", 0.1259, 0.5723, 0.4874], ["H", "4a", 0.1318, 0.9568, 0.8858], ["H", "4a", 0.2269, 0.2143, 0.9565], ["H", "4a", 0.2317, 0.5733, 0.2966], ["H", "4a", 0.2477, 0.9552, 0.078], ["F", "4a", 0.1051, 0.8029, 0.6915]], "relaxed_in": "r²SCAN+rVV10", "starting_structure": "a calculated one from the Materials Project"}, "values": {"r²SCAN_gap_without_the_coupling_eV": 5.42, "r²SCAN_gap_with_the_coupling_eV": 5.42, "valence_top_at": "Γ", "conduction_bottom_at": "Γ", "valence_spin_splitting_meV": 0, "valence_spin_splitting_coefficient_α_eV_Å": "under 0.05", "conduction_spin_splitting_meV": 0, "conduction_spin_splitting_coefficient_α_eV_Å": "under 0.05"}, "ground_state": {"method": "r²SCAN+rVV10", "program": "dft", "energy_above_hull_meV_per_atom": 0, "magnetic_order": "none"}, "notes_on_the_results": {"notes": ["Without the coupling, neither edge is a threefold level that lies clear of the other bands, so no split-off energy is given.", "Spins at the valence edge: the band's two branches lie within 1 meV of each other. Near Γ they have no splitting that is linear in k, or one with a coefficient under 0.05 eV Å.", "Spins at the conduction edge: the band's two branches lie within 1 meV of each other. Near Γ they have no splitting that is linear in k, or one with a coefficient under 0.05 eV Å."]}, "run_times": {"this_property": ["r²SCAN single point (40 atoms, 36 k-points): 16 s on 4 vCPUs (AMD EPYC).", "r²SCAN single point (40 atoms, 120 k-points): 10 s on 16 vCPUs (AMD EPYC).", "r²SCAN single point with band energies (40 atoms, 36 k-points, bands at 55 k-points): 11 s on 16 vCPUs (AMD EPYC).", "r²SCAN single point with band energies (40 atoms, 36 k-points, bands at 4 k-points): 16 s on 4 vCPUs (AMD EPYC).", "r²SCAN+SOC single point with band energies (40 atoms, 36 k-points, with a search for the band edges over many further k-points): 32 s on 16 vCPUs (AMD EPYC).", "Together these used 16 vCPU-minutes."]}}